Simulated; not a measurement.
{"property": "capture of carriers at a defect's level", "host": "β-Ga₂O₃", "formula": "Ga2O3", "space_group": "C2/m", "defect": "Hf on a site of Ga next to an interstitial O", "symbol": "Hf_Ga–O_i", "level": "(+2/+1)", "lies_on": "site 2 of Ga's 2 kinds (6 O at a mean 2.00 Å in the crystal)", "method": "Every value is calculated by DFT, and not measured, in our plane-wave PAW DFT code. Each is under its method's name: the screened hybrid HSE06; DD-r²SCAN, which is r²SCAN with a share of 1/ε∞ = 0.265 of unscreened exact exchange; the middle-range hybrid HISS; or plain r²SCAN, whose gap is too narrow. The cell has 170 sites, on r²SCAN's lattice, with one mean-value k-point and smooth cutoffs centred on 510 eV (HSE06 and HISS) and 540 eV (DD-r²SCAN and r²SCAN). Each charge's start came from a search of many sites, shapes and spins in r²SCAN and HSE06, on an earlier build. HSE06 relaxed those starts. To find two states that a downhill path joins, one charge's structure is then given the other charge and relaxed. Each method relaxed both states at those spins, and followed each along the line through the minima, with closed shells kept unpolarised. Lower electronic states were searched for at both minima's structures, and not at the other points. The points take a looser SCF tolerance than the default, which moved a test's energy by under 0.2 meV. Where the carrier leaves its orbital on the defect, the difference of the two curves is extended as a straight line. Levels have Kumagai and Oba's correction (Phys. Rev. B 89, 195205), and count from that method's own band edges. The ions beyond the cell are added, as a second vibration that a point charge displaces, to the relaxation energies, Huang–Rhys factors, light, barriers and cross-sections. Cross-sections follow Alkauskas, Yan and Van de Walle (Phys. Rev. B 90, 075202), on each method's anharmonic curves. All take HSE06's electron–phonon coupling with the bands within 26 meV of the edge, uncorrected for the cell's charge, and a point charge's Sommerfeld factor at HSE06's harmonic mean mass. That analysis is by our own code. There is no spin–orbit coupling, dispersion term, vibrational entropy or narrowing of the gap by vibrations.", "lab_check": {"result": "This kind missed most of the marks that were set before it was compared with measurements. Only its levels passed. The figures are HSE06's, mostly for Si, Ge and GaN, and no gate oxide or silicon nitride was checked.", "levels": "Passed in HSE06 and DD-r²SCAN, and missed in the other two. 55 of 57 were found, and missed by 0.13 eV on average (10% of the gap), and by up to 0.67. DD-r²SCAN's missed by 0.13, HISS's by 0.18 and r²SCAN's by 0.28. Differences within a host missed by 0.14 eV, which is 90% of their mean size, though those over 0.2 eV had the right sign in 93% of pairs. The only three in oxides (Ga₂O₃ and ZnO) were all about 0.4 eV too shallow (34 to 71% of their depth). HSE06's gaps of GaN and AlN are 8% too narrow, and the other hybrids' 5 to 16% too wide. Oxides' gaps may be further off.", "relaxation_energies": "Missed. 20 were too large by 0.17 eV on average (53% of the measured mean), as an offset and not a factor, and the other hybrids' were larger still. In GaN about 0.07 eV of that comes from how the measured ones are defined. Changes within a host were good to 28%, and those over 0.1 eV had the right sign in 96% of pairs. Ten phonon energies were 37% too low, largely as they leave out the ions beyond the cell.", "light": "Missed. All 16 energies were too low, by 0.45 eV on average (17%; DD-r²SCAN's missed by 12% and HISS's by 11%) and by up to 1.3 in ZnO, though changes over 0.2 eV within a host all had the right sign. Ten widths in GaN were within 11% on average, but their order was unreliable.", "cross_sections": "Missed badly. 30 of 44 got a value. The 16 that release under three times their relaxation energy were off by a median factor of 10, and by up to 10⁵. The other 14 were off by a median factor of about 6,000, and by up to 10¹⁰ or more, nearly all too low, as were all 7 at attractive centres.", "barriers": "Missed. The cross-sections' own had a value for only 11, which missed by 0.02 eV on average, or as much as their size. Of the 16 classical barriers on the curves, 8 were under 0.1 eV, and the rest were 0.12 to 2.3 eV. So a high barrier or a small cross-section here doesn't show that the real capture is slow."}, "known_error": "A random sample, of 69 levels of 25 defects, was repeated in HSE06 in a cell about twice as large, at one k-point. In gaps over 2 eV the levels moved by 0.3% of the gap on average, the relaxation energies by 1.5% of their mean and the barriers by 5% of theirs. In narrower gaps those were 1.3%, 7% and 27%, the last mostly in a few cases. Cross-sections typically moved under twofold, but at worst by over 10⁵ (in Ge). By the later, fuller set of those repeats, about one in nine distances between the minima, and one in seven Huang–Rhys factors, moved by 10% or more. Searching 26 crossings in all coordinates changed their barriers by about 20% of their mean, and lowered 5 by over 0.1 eV. In a small cell, VASP's HSE06 repeated 172 sums of the two relaxation energies to 0.3% of their mean in the wider gaps, and to 0.5% in the narrower. In one more it ended in another electronic state, and was 55% higher. A barrier that rests on an extended curve is rough. Searching 61 defects again, with three times the random moves, found a lower state at 7 of their 183 stable charges (4%).", "definitions": "Q is the mass-weighted distance along the straight line from the higher charge's minimum (x = 0) to the lower's (x = 1). A charge's relaxation energy is its energy at the other's structure above its own minimum. Its phonon energy is from the cell's curvature along Q about that minimum, and its Huang–Rhys factor counts the phonons in its relaxation. A barrier on the curves is the least classical energy at which the two states meet, with the carrier at its band's edge. Tunnelling or a crossing off the line can make a real activation energy far lower, and a repulsive centre's field adds to it. Marcus's is (released − λ)²/4λ, for the mean relaxation energy λ, where the two are within twofold. A capture is inverted if it releases more than the final charge's relaxation energy. Light's energies are vertical ones, between the level and that band's edge. They're given where they lie in the gap and both charges keep the carrier on the defect, and don't show that it glows. A width is at half height, for a Gaussian. It takes one vibration along the line for all those in the cell, and so is narrower than they would give wherever soft and stiff ones both take part. A cross-section is for direct capture by many phonons alone, into one final structure, and is the coefficient over √(3kT/m), with the density-of-states mass. It leaves out capture through excited or hydrogen-like states, other vibrations, Auger capture and light, so a real one can be far larger. The carrier is taken to be in its band, though many oxides trap holes by themselves. A host's atom between the sites, with an empty site beside it, has sometimes just swung aside by about 1 Å, with its bonds whole. A small v is a vacancy.", "notes_with_values_in_HSE06_unless_they_name_another_method": ["In this host HSE06 traps a hole with no defect, about 0.24 eV from its band's edge. So a defect binds one only by as much as its level is deeper than that.", "Some of these results are doubtful; see the notes after them."], "band_gap_eV": {"HSE06": 4.21, "DD-r²SCAN": 5.54, "HISS": 5.39, "r²SCAN": 3.02}, "level_above_valence_band_eV": {"HSE06": 0.12, "DD-r²SCAN": 0.75, "HISS": 0.53}, "distance_between_the_minima_u½Å": {"HSE06": 2.47, "DD-r²SCAN": 2.66, "HISS": 2.84}, "longest_move_of_an_atom_Å": {"HSE06": 0.25, "DD-r²SCAN": 0.24, "HISS": 0.22}, "part_of_each_relaxation_energy_from_ions_beyond_the_cell_eV": 0.3, "states": [{"charge": 2, "net_spin_μB": 1, "structure_in_HSE06": "One Hf lies on a 6-fold site of Ga, with 7 O at 2.03 to 2.18 Å. One O lies 0.97 Å from a 3-fold site of O, with 1 O at 1.47 Å, 1 Ga at 2.09 Å and 1 Hf at 2.11 Å. Those two atoms are 2.11 Å apart.", "relaxation_is_a_rough_one_from_an_extended_curve_in": "HSE06, DD-r²SCAN and HISS", "relaxation_energy_eV": {"HSE06": 0.89, "DD-r²SCAN": 1.18, "HISS": 1.3}, "phonon_energy_meV": {"HSE06": 35, "DD-r²SCAN": 34, "HISS": 33}, "Huang_Rhys_factor": {"HSE06": 21.0, "DD-r²SCAN": 30.0, "HISS": 34.0}}, {"charge": 1, "net_spin_μB": 0, "structure_in_HSE06": "One Hf lies on a 6-fold site of Ga, with 7 O at 2.03 to 2.18 Å. One O lies 0.91 Å from a 3-fold site of O, with 1 O at 1.47 Å, 1 Ga at 2.04 Å and 1 Hf at 2.11 Å. Those two atoms are 2.11 Å apart.", "relaxation_energy_eV": {"HSE06": 1.46, "DD-r²SCAN": 1.5, "HISS": 1.57}, "phonon_energy_meV": {"HSE06": 38, "DD-r²SCAN": 39, "HISS": 38}, "Huang_Rhys_factor": {"HSE06": 34.0, "DD-r²SCAN": 35.0, "HISS": 37.0}}], "electron_capture": {"reaction": "Hf_Ga–O_i(+2) + e⁻ → Hf_Ga–O_i(+1)", "centre": "attractive", "energy_released_eV": {"HSE06": 4.09, "DD-r²SCAN": 4.79, "HISS": 4.86}, "Marcus's_barrier_eV": {"HSE06": 1.8, "DD-r²SCAN": 2.22, "HISS": 2.05}, "emitted_light_eV": {"HSE06": 2.63, "DD-r²SCAN": 3.29, "HISS": 3.29}, "its_width_at_0_K_eV": {"HSE06": 0.68, "DD-r²SCAN": 0.64, "HISS": 0.63}, "doubts_on_the_cross_section": "The coupling along the line is very weak, as it is where symmetry forbids it, so other vibrations, or a band just past the edge, may carry the capture. An attractive centre often captures much faster through its hydrogen-like states.", "direct_multiphonon_cross_section_at_300_K_cm²": {"HSE06": "under 1e-24", "DD-r²SCAN": "under 1e-24", "HISS": "under 1e-24"}, "in_HSE06": {"coupling_eV_per_u½Å": 0.0023, "coupling_taken_at": "Hf_Ga–O_i(+2)", "Sommerfeld_factor_at_300_K": 15.0}}, "hole_capture": {"reaction": "Hf_Ga–O_i(+1) + h⁺ → Hf_Ga–O_i(+2)", "centre": "repulsive", "energy_released_eV": {"HSE06": 0.12, "DD-r²SCAN": 0.75, "HISS": 0.53}, "barrier_rests_on_an_extended_curve_in": "DD-r²SCAN", "barrier_on_the_curves_eV": {"DD-r²SCAN": 0.05}, "Marcus's_barrier_eV": {"HSE06": 0.24, "DD-r²SCAN": 0.06, "HISS": 0.14}, "absorbed_light_that_frees_the_carrier_eV": {"HSE06": 1.58, "DD-r²SCAN": 2.25, "HISS": 2.1}, "doubts_on_the_cross_section": "A point charge overstates the repulsion of so heavy or weakly screened a carrier.", "direct_multiphonon_cross_section_at_300_K_cm²": {"HSE06": 5.4e-23, "DD-r²SCAN": 6.3e-20, "HISS": 2.6e-21}, "its_range_among_the_hybrids_in_decades": 3.1, "in_HSE06": {"coupling_eV_per_u½Å": 0.028, "coupling_taken_at": "Hf_Ga–O_i(+2)", "Sommerfeld_factor_at_300_K": 1.4e-05, "coefficient_at_300_K_cm³_per_s": 3.3e-16, "cross_section_cm²": {"150 K": "under 1e-24", "450 K": 2.4e-21}, "its_activation_energy_near_300_K_eV": 0.27}}, "agreement_between_methods": {"the_level_lies": {"in the gap's lower half": "HSE06, DD-r²SCAN and HISS"}, "the_lower_barrier_on_the_curves_is": {"the hole's": "HSE06, DD-r²SCAN and HISS"}, "the_electron's_capture_is": {"inverted": "HSE06, DD-r²SCAN and HISS"}, "the_hole's_capture_is": {"not inverted": "HSE06, DD-r²SCAN and HISS"}, "range_of_λ_among_the_hybrids_as_percent_of_its_mean": 20}, "atoms_in_HSE06": {"orbital_that_takes_the_carrier": "By Löwdin's projections at x = 0.5 and one k-point, which can make like atoms differ, it has 40% on O9 (mostly p) and 36% on O10 (mostly p), and 46% on the half of the atoms that is furthest from the defect.", "bonds_and_near_distances_that_change_most_Å_from_+2_to_+1": ["O9–O10 2.30 → 2.79", "Ga2–O9 2.058 → 1.936", "O10–Ga5 2.049 → 1.934", "O9–Ga6 1.906 → 1.826", "O9–Ga3 1.912 → 1.833", "Ga4–O10 1.905 → 1.833", "Ga7–O10 1.904 → 1.833"], "columns": "atom | place at x = 0, in Å from the defect's middle | move to x = 1, in Å | moments at x = 0 and 1, in μB | Bader charges likewise", "nearest_atoms": ["O1 | 0.52 0.50 -0.76 | -0.05 0.04 -0.01 | 0.00 0.00 | -0.68 -0.68", "Hf1 | -0.52 -0.50 0.76 | -0.01 0.01 0.00 | 0.00 0.00 | 2.77 2.77", "O2 | -0.65 1.31 -0.37 | -0.06 0.01 0.04 | 0.00 0.00 | -0.80 -0.79", "O3 | -0.21 -2.15 -0.39 | 0.00 0.01 0.00 | 0.00 0.00 | -1.35 -1.35", "O4 | -2.54 -0.50 0.47 | -0.01 0.00 0.01 | 0.00 0.00 | -1.35 -1.35", "Ga1 | -0.71 1.04 -2.37 | 0.02 -0.01 -0.01 | 0.00 0.00 | 2.02 2.02", "O5 | 1.45 -0.52 1.54 | 0.00 0.01 -0.01 | 0.00 0.00 | -1.37 -1.37", "O6 | -0.69 -2.02 2.25 | 0.00 0.01 0.00 | 0.00 0.00 | -1.37 -1.37", "O7 | -0.68 1.06 2.27 | 0.00 0.00 0.02 | 0.00 0.00 | -1.37 -1.37", "O8 | 2.48 -0.54 -1.60 | -0.08 0.02 0.01 | 0.01 0.00 | -1.31 -1.32", "Ga2 | 2.54 -2.02 -2.78 | 0.09 0.00 0.03 | 0.00 0.00 | 2.06 2.06", "O9 | 4.59 -2.01 -2.66 | -0.06 -0.01 0.24 | 0.47 0.00 | -1.03 -1.34", "Ga3 | 5.53 -0.43 -2.13 | -0.04 -0.05 0.02 | 0.01 0.00 | 1.98 1.98", "Ga4 | 4.07 -0.43 -5.42 | 0.05 -0.04 -0.02 | 0.01 0.00 | 1.98 1.98", "Ga5 | 7.08 -1.98 -4.79 | -0.08 0.00 -0.03 | 0.00 0.00 | 2.05 2.05", "Ga6 | 5.55 -3.57 -2.13 | -0.04 0.04 0.02 | 0.01 0.00 | 1.98 1.98", "O10 | 5.03 -1.99 -4.92 | 0.07 0.01 -0.25 | 0.43 0.00 | -1.06 -1.34", "Ga7 | 4.05 -3.54 -5.42 | 0.04 0.04 -0.02 | 0.00 0.00 | 1.98 1.98"]}, "curves_in_HSE06": {"columns": "x | Q in u½Å | the cell's energy in eV above its own minimum, of Hf_Ga–O_i(+2) | of Hf_Ga–O_i(+1). Brackets mark a point that the curve leaves out, as one charge's electrons are changing their state there or before it, and a dash one that wasn't obtained.", "points": ["-1.34 | -3.30 | 2.649 | (7.458)", "-1.05 | -2.60 | 1.452 | 5.821", "-0.74 | -1.84 | 0.643 | 4.012", "-0.42 | -1.03 | 0.181 | 2.496", "0.00 | 0.00 | 0.000 | 1.161", "0.25 | 0.62 | 0.052 | 0.632", "0.50 | 1.23 | 0.190 | 0.273", "0.75 | 1.85 | 0.366 | 0.066", "1.00 | 2.47 | (0.449) | 0.000", "1.36 | 3.36 | (0.573) | 0.131", "1.78 | 4.38 | (1.004) | 0.587", "2.22 | 5.46 | – | 1.386", "2.69 | 6.63 | – | 2.586"]}, "host_crystal": {"primitive_cell_Å": ["0.0000 3.0398 0.0000", "-1.3888 0.0000 5.6410", "6.1283 -1.5199 0.0022"], "supercell_matrix": [[-2, -2, -1], [-4, 1, 0], [1, -1, -2]], "nearest_image_Å": 12.6, "means_over_directions_in_r²SCAN": {"optical_permittivity": 3.78, "static_permittivity": 11.0, "mean_longitudinal_optical_phonon_meV": 80}, "masses_of_one_band_and_valley_in_HSE06": {"electron": {"density_of_states": 0.27, "harmonic_mean": 0.27}, "hole": {"density_of_states": 3.7, "harmonic_mean": 3.6}}}, "notes_on_the_results": {"notes_with_values_in_HSE06_unless_they_name_another_method": ["This Hf_Ga–O_i(+2) lies 0.78 eV above the lowest that was found at that charge, and so is metastable. The level between the two charges' lowest states is at 0.90 eV from the valence band's edge.", "In the search for starts this pair at +2 lay above its separated parts at every Fermi level, so there it isn't bound, and would last only while they can't move.", "In r²SCAN a carrier spread over the cell on relaxing, so there are no values."]}, "run_times": ["HSE06 relaxation and search for lower electronic states in our DFT code, 4 runs (171 atoms): 23 to 49 s each on one H100.", "HSE06 in our DFT code: both charges' relaxations, the points of both curves, and the searches for lower electronic states (171 atoms): 199 s on one H100.", "HSE06 relaxation of the perfect supercell, and band edges in the primitive cell, in our DFT code (170 atoms): 19 s on one H200.", "HSE06 electron–phonon couplings with the band edges in our DFT code (171 atoms): 126 s on one H100.", "DD-r²SCAN in our DFT code: both charges' relaxations, the points of both curves, and the searches for lower electronic states (171 atoms): 295 s on one H100.", "DD-r²SCAN relaxation of the perfect supercell, and band edges in the primitive cell, in our DFT code (170 atoms): 17 s on one H200.", "HISS in our DFT code: both charges' relaxations, the points of both curves, and the searches for lower electronic states (171 atoms): 342 s on one H100.", "HISS relaxation of the perfect supercell, and band edges in the primitive cell, in our DFT code (170 atoms): 51 s on one H200.", "r²SCAN in our DFT code: both charges' relaxations, the points of both curves, and the searches for lower electronic states (171 atoms): 856 s on 32 vCPUs (Intel Xeon 6975P-C).", "r²SCAN relaxation of the perfect supercell, and band edges in the primitive cell, in our DFT code (170 atoms): 20 s on 32 vCPUs (AMD EPYC)."]}